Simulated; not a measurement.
{"formula": "BaNiGa", "space_group": "P2_13", "property": "electric field gradients and quadrupole couplings", "method": {"name": "r²SCAN", "program": "our DFT code", "known_error": "In our tests on 74 crystals, 83 quadrupole couplings of various elements lay typically 10% from the measured ones, and within 25% four times in five, though small ones can be far off."}, "notes": ["The gradients are for atoms at rest. Vzz is the tensor's principal value of largest size. A coupling is the size of eQVzz/h, for the isotope's tabulated quadrupole moment Q (Stone, IAEA, INDC(NDS)-0833, 2021).", "The gradient at Ni is less sure than the known error says. In our repeats of gradients over 0.3 × 10²¹ V/m² that passed our other checks, our DFT code's and VASP's sizes differed by over a quarter at 17 of 48 sites of Ni and 12 of 44 of Ir, against 4% of all others."], "caution": "Some of these results are doubtful; see the notes after them.", "values": {"sites": {"Ba": {"Vzz_1e21_V_per_m2": -2.49, "asymmetry": 0.0, "isotope": "137Ba", "quadrupole_coupling_size_MHz": 14.2, "highest_NQR_line_MHz": 7.11}, "Ni": {"Vzz_1e21_V_per_m2": 3.43, "asymmetry": 0.0, "isotope": "61Ni", "quadrupole_coupling_size_MHz": 13.4, "highest_NQR_line_MHz": 6.71}, "Ga": {"Vzz_1e21_V_per_m2": 9.99, "asymmetry": 0.0, "Vzz_axis": "along ⟨111⟩", "isotope": "69Ga", "quadrupole_coupling_size_MHz": 41.3, "highest_NQR_line_MHz": 20.6}}}, "structure": {"cell": {"a": 6.657}, "sites": [["Ba", "4a", 0.3425, 0.3425, 0.3425], ["Ni", "4a", 0.0922, 0.0922, 0.0922], ["Ga", "4a", 0.6485, 0.6485, 0.6485]], "relaxed_in": "r²SCAN", "starting_structure": "a calculated one, made by putting other elements into a structure from the Materials Project or the Crystallography Open Database and relaxing it with the learned potential PET-OMat"}, "ground_state": {"method": "r²SCAN", "program": "our DFT code", "energy_above_hull_meV_per_atom": 28, "magnetic_order": "none"}, "notes_on_the_results": {"notes": ["Among the atoms of Ga, Vzz lies along 4 different directions.", "By Löwdin's projections, Ga's p orbital along the axis of Vzz holds 0.69 electrons, and the two across it 0.82 each on average. These counts move charge from anions to cations, so they compare only between sites with like neighbours, and to about 0.03 electron. In our tests an imbalance of under 0.2 electron followed the gradient poorly.", "At Ba and Ni, a coarser mesh of k-points may change the gradient by up to a quarter, or by 0.04 × 10²¹ V/m² where it is small.", "The remaining notes are on the crystal's structure and ground state.", "Another structure of this formula, one built by analogy with a form of LaNiGa, in space group P2_1/c, lies 27 meV per atom below the crystal."]}, "run_times": {"this_property": ["Our DFT code, r²SCAN single point with electric field gradients (12 atoms, 686 k-points): 17 s on 16 vCPUs (AMD EPYC).", "Our DFT code, r²SCAN single point with electric field gradients (12 atoms, 432 k-points): 45 s on 4 vCPUs (AMD EPYC).", "Our DFT code, r²SCAN single point (12 atoms, 432 k-points): 63 s on 4 vCPUs (AMD EPYC).", "Together these used 12 vCPU-minutes."]}}